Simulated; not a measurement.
{"property": "XPS core-level shifts at a defect", "host": "zinc-blende GaP", "formula": "GaP", "space_group": "F-43m", "defect": "Cd on a site of Ga next to Si on a site of Ga", "symbol": "Cd_Ga–Si_Ga(0)", "charge": 0, "series": ["Core-level shifts of Si in zinc-blende GaP", "Core-level shifts of Cd in zinc-blende GaP", "Core-level shifts of the host's atoms around a guest on a site of Ga next to Si on a site of Ga in zinc-blende GaP"], "method": "Every value is calculated by DFT, and not measured, in the plane-wave PAW program VASP 6.6.1. The cell has 216 sites, on a lattice from r²SCAN in our DFT code, with one mean-value k-point, a cutoff of 410 eV, a finer grid for the density than usual and the PAW files Cd, Ga_GW, P_GW and Si_GW. The start is the lowest state of this charge in an earlier search of many sites, shapes and spins, in r²SCAN and HSE06. Its relaxation is in the meta-GGA r²SCAN, as a closed shell. That state's bonds, charges and core levels are used to choose at most three atoms, within 5.5 Å of the defect. On that structure, r²SCAN, the screened hybrid HSE06 and the GGA PBEsol give each one's binding energy as the difference of two total energies (ΔSCF), without and with a whole core hole. Its electron leaves the cell, the valence electrons relax, and the atoms and the other core electrons are held. The hole has no spin, and there is no spin–orbit coupling. Such an energy holds a constant of the PAW file, so only its shift is given, from a reference in the same supercell. Our own code aligns each cell with the perfect one by its far atoms' core levels, and takes out the potential of a charged defect's images, as Kumagai and Oba's point charges (Phys. Rev. B 89, 195205) in the crystal's calculated static permittivity. Bader charges are from critic2, with the smooth valence density summed in the whole density's basins, so they can differ from all-electron ones. The warm-ups start from neutral atoms' density, which in a charged cell draws a harmless warning from VASP's mixer (BRMIX).", "definitions": "A positive shift is to a higher binding energy. It's that between two peaks of one sample, with one Fermi level, in the limit of few defects. A defect that moves the Fermi level also moves all the peaks together, which isn't counted. A charged defect's own potential is counted, with no screening by free carriers or by a nearby defect of the other sign. The initial-state part is from the Kohn–Sham core level in the ground state, and the screening part is the rest, which is negative where the electrons screen the hole better than at the reference. The final state is the one that an SCF with a closed shell reached, and there are no satellites, widths or intensities. Few atoms lie beside a dilute defect, so a shift doesn't show that its peak could be seen. A small v is a vacancy.", "lab_check": "This method missed its lab check, whose mark was a mean miss of 25%. On 36 shifts of a host's atom with one or two known bonds changed, r²SCAN's mean miss was 0.63 eV, or 56% of the measured shifts' mean size (59% in HSE06 and 52% in PBEsol). Of the 34 that were measured at 0.3 eV or more, it gave 33 the right sign and 1 almost no shift, but it gave the smaller shift of Si–H in silicon the wrong sign. All are lines of O, C, Si, Ge or As, so no metal's line was checked, and none was measured at a lone defect in a bulk crystal. They are of the same bond at a surface, at an interface or in a film, where its strain, screening and charge differ. Our shift was too large in 13 of the 14 where our defect was charged (mostly O–H), and too small in 15 of the 22 where it was neutral. On 6 shifts between two forms of a guest, mostly in heavily doped or implanted samples, r²SCAN's mean miss was 2.55 eV (89%), with every sign right. Most of that miss is from two shifts in SiO₂ between forms of opposite charge, which it made about 2.5 times too large.", "known_error": "In our tests in r²SCAN, a cell about twice as large moved 35 shifts at 16 charged defects by a mean 0.02 eV (1.5% of their mean size) and at most 0.08, and 12 shifts at 6 neutral ones by a mean 0.04 eV (6%) and at most 0.15, at a deep defect in silicon. A cutoff of 600 eV with harder PAW files for the light elements moved 20 shifts by a mean 0.01 eV (0.7%). Like atoms' core levels in the perfect cells differ by up to 0.04 eV, and mostly by under 0.01, so a shift of under 0.1 eV means little. Searching 61 defects again, with three times the random moves, found a lower state at 7 of their 183 stable charges (4%).", "notes": ["With one k-point, atoms that should be alike beside a deep defect in silicon can differ in their places and shifts, and the most shifted of them is the one given. This host has shown the same error.", "In our tests on a few gas molecules, the frozen core of this PAW file for Si made Si 2p shifts about 10% larger than all-electron ΔSCF's in PySCF with bonds to F or Cl, and about 20% with bonds to O.", "In our tests on a few gas molecules, the frozen core of this PAW file for P made P 2p shifts about 8% larger than all-electron ΔSCF's in PySCF."], "lines": [{"line": "Si 2p", "atom": "Si1", "which": "the defect's own Si", "neighbours_in_r²SCAN": "4 P at 2.24 to 2.29 Å", "Bader_charge_in_r²SCAN_e": 1.97, "against": "the line of Si_Ga(+1) in the same crystal", "shift_eV": {"r²SCAN": -0.35, "HSE06": -0.35, "PBEsol": -0.34}, "agreement_between_methods": "The three methods agree on the sign. They span 0.01 eV, or 3% of their mean size.", "parts_in_r²SCAN_eV": {"initial_state": -0.36, "screening": 0.01}, "alignment_and_images_included_in_r²SCAN_eV": -0.22, "reference_sites_in_r²SCAN": [{"neighbours": "4 P at 2.28 Å", "Bader_charge_e": 1.95}]}, {"line": "Cd 3d", "atom": "Cd2", "which": "the defect's own Cd", "neighbours_in_r²SCAN": "4 P at 2.49 to 2.53 Å", "Bader_charge_in_r²SCAN_e": 0.57, "against": "the line of Cd_Ga(-1) in the same crystal", "shift_eV": {"r²SCAN": 0.35, "HSE06": 0.35, "PBEsol": 0.33}, "agreement_between_methods": "The three methods agree on the sign. They span 0.02 eV, or 6% of their mean size.", "parts_in_r²SCAN_eV": {"initial_state": 0.35, "screening": 0.0}, "alignment_and_images_included_in_r²SCAN_eV": 0.21, "reference_sites_in_r²SCAN": [{"neighbours": "4 P at 2.49 Å", "Bader_charge_e": 0.57}]}, {"line": "P 2p", "atom": "P3", "which": "the P whose bonds the defect changes most, or one of several such, which is on or near a site of its own, 2.2 Å from the nearest part of the defect", "neighbours_in_r²SCAN": "1 Si at 2.24 Å, 2 Ga at 2.37 Å and 1 Cd at 2.53 Å", "Bader_charge_in_r²SCAN_e": -1.08, "against": "the line of P in the perfect crystal", "shift_eV": {"r²SCAN": 0.03, "HSE06": 0.03, "PBEsol": 0.03}, "agreement_between_methods": "The three methods agree that it's within 0.1 eV of zero. They span 0.00 eV.", "parts_in_r²SCAN_eV": {"initial_state": -0.02, "screening": 0.05}, "alignment_and_images_included_in_r²SCAN_eV": -0.01, "reference_sites_in_r²SCAN": [{"neighbours": "4 Ga at 2.36 Å", "Bader_charge_e": -0.8}]}], "structure_in_r²SCAN": {"shape": "One Si lies on a 4-fold site of Ga, with 4 P at 2.24 to 2.29 Å. One Cd lies on a 4-fold site of Ga, with 4 P at 2.49 to 2.53 Å. Those two atoms are 3.88 Å apart.", "largest_force_eV_per_Å": 0.02, "triplet_above_the_closed_shell_at_this_structure_and_k_point_eV": 2.07, "nearest_and_most_shifted_atoms": {"columns": "atom, x, y and z (Å from the defect's middle), Bader charge (e), and initial-state shift (eV; Cd 3d, Ga 2p, P 2p and Si 2p) from its own site in the perfect crystal, or for one of the defect's own atoms from its reference. The initial-state shifts of Ga are rough here, with the d shell frozen, which has moved them by up to 0.6 eV, or more than their size", "rows": ["Si1 1.373 -1.373 -0.020 +1.97 -0.36", "Cd2 -1.373 1.374 0.020 +0.57 +0.35", "P3 0.116 -0.116 -1.375 -1.08 -0.02", "P4 2.701 -2.701 -1.307 -1.04 +0.42", "P5 0.038 -2.665 1.321 -1.03 +0.44", "P6 2.665 -0.038 1.321 -1.03 +0.44", "P7 0.063 2.822 1.442 -0.80 -0.48", "P8 -2.822 -0.062 1.442 -0.80 -0.47", "P9 -2.803 2.803 -1.431 -0.80 -0.48", "Ga10 4.079 -1.329 -2.717 +0.80 +0.18", "Ga11 1.329 -4.079 -2.717 +0.80 +0.18", "Ga12 1.396 1.350 -2.721 +0.80 +0.05", "Ga13 -1.349 -1.396 -2.721 +0.80 +0.05", "Ga14 1.336 1.395 2.743 +0.80 +0.01", "Ga15 -1.395 -1.336 2.743 +0.80 +0.01", "Ga16 4.093 -4.092 0.037 +0.80 +0.12", "Ga17 1.376 -4.071 2.726 +0.80 +0.18", "Ga18 4.072 -1.376 2.726 +0.80 +0.18"]}, "references": {"Cd_Ga(-1)": "One Cd lies on a 4-fold site of Ga, with 4 P at 2.49 Å.", "Si_Ga(+1)": "One Si lies on a 4-fold site of Ga, with 4 P at 2.28 Å."}, "primitive_cell_Å": ["2.7260 -2.7260 0.0000", "-2.7260 0.0000 -2.7260", "2.7260 2.7260 0.0000"], "supercell_matrix": [[-3, -6, -3], [-3, 0, 3], [-3, 0, -3]], "nearest_image_Å": 16.4}, "run_times": ["r²SCAN relaxation in VASP, with core levels and a triplet's single point, 3 runs (216 atoms): 640 to 1,177 s each on 16 vCPUs (AMD EPYC, Intel Xeon).", "r²SCAN relaxation of the perfect cell in VASP, with core levels (216 atoms): 505 s on 16 vCPUs (AMD EPYC).", "r²SCAN single point in VASP, and its Bader charges in critic2, 4 runs (216 atoms): 687 to 892 s each on 16 vCPUs (AMD EPYC).", "r²SCAN single points without a core hole and with each, in VASP, from a semilocal warm-up, 4 runs (216 atoms): 903 to 2,706 s each on 16 vCPUs (AMD EPYC, Intel Xeon).", "HSE06 single point without a core hole, in VASP, from a semilocal warm-up, 4 runs (216 atoms): 1,458 to 2,144 s each on 16 vCPUs (AMD EPYC).", "HSE06 single point with a core hole, in VASP, from a semilocal warm-up, 6 runs (216 atoms): 1,297 to 2,580 s each on 16 vCPUs (AMD EPYC, Intel Xeon).", "PBEsol single points without a core hole and with each, in VASP, from a semilocal warm-up, 4 runs (216 atoms): 443 to 1,202 s each on 16 vCPUs (AMD EPYC).", "PBEsol single point without a core hole, in VASP, from a semilocal warm-up (216 atoms): 176 s on 16 vCPUs (Intel Xeon)."]}